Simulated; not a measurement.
{"formula": "Sr2Ag(AsO4)2", "space_group": "C2/m", "property": "refractive index and optical absorption", "method": {"name": "r²SCAN by independent particles, moved to HSE06's gap, without excitons, local fields, phonons or spin–orbit coupling", "program": "dft", "known_error": "We have no test on magnets, and in our tests on 54 other crystals with direct gaps over 1.2 eV, it missed the refractive index measured below the gap by 3% on average."}, "notes": ["The onsets share the error of HSE06's gap. We have no test on such magnets, and in our tests on 44 magnetic insulators of 3d metals HSE06 missed the measured gap by 0.7 eV on average.", "The remaining notes are on the crystal's structure and ground state.", "r²SCAN can choose the wrong magnetic order, or give one to a crystal that really has none."], "caution": "Some of these results are doubtful; see the notes after them.", "structure": {"cell": {"a": 12.043, "b": 5.409, "c": 6.699, "beta": 108.06}, "sites": [["Ag", "2a", 0, 0, 0], ["Sr", "4i", 0.3319, 0, 0.2792], ["As", "4i", 0.3494, 0, 0.7798], ["O", "4i", 0.216, 0, 0.6024], ["O", "4i", 0.4536, 0, 0.6644], ["O", "8j", 0.142, 0.2522, 0.0565]], "relaxed_in": "r²SCAN", "starting_structure": "a calculated one, made by putting other elements into a structure from the Materials Project or the Crystallography Open Database and relaxing it with the learned potential PET-OMat"}, "values": {"refractive_index_at_long_wavelengths": 1.85, "electronic_permittivity": 3.43, "refractive_index_at_589_nm": 2.14, "refractive_index_at_589_nm_by_polarisation": {"along c": 1.73, "perpendicular to the bc plane": 1.95, "along b": 2.63}, "birefringence_at_long_wavelengths": 0.296, "birefringence_at_589_nm": 0.908, "abbe_number": null, "onset_of_direct_absorption_at_1_per_μm_eV": 2.36, "onset_above_band_gap_eV": 0.14, "onset_of_direct_absorption_at_10_per_μm_eV": 2.36, "direct_absorption_at_589_nm_per_μm": 0, "efficiency_of_an_ideal_solar_cell_0.5_μm_thick_by_direct_absorption_percent": 6.7}, "ground_state": {"method": "r²SCAN", "program": "dft", "energy_above_hull_meV_per_atom": 21, "magnetic_order": "antiferromagnetic"}, "notes_on_the_results": {"notes": ["Every transition is moved up by 1.39 eV, which makes the least direct gap 2.36 eV, as in HSE06. The band gap in HSE06 is 2.22 eV, and without phonons nothing is absorbed between the two.", "The transition across r²SCAN's least direct gap is weak: its Kane energy 2|p|²/m is 0.26 eV, as a mean over polarisations. No transition at that point up to 3.0 eV higher has a mean Kane energy of 1 eV. But absorption is strong just above that gap, so the transition across the least direct gap doesn't describe the edge.", "Some polarisation reaches 1 per μm at 2.36 eV, but from 2.70 to 3.39 eV none does, and only at 3.59 eV do they all. The first polarisation lies at 6° from b and the last at 15° from c, 84° apart. In between, the strongest absorption falls back to 0.00 per μm, at 2.77 eV.", "Up to 9 eV, the mean ε₂, smoothed, has peaks of 4.0 at 2.4 eV, 1.6 at 3.8 eV and 1.0 at 5.2 eV.", "The mean index doesn't rise from 656 nm to 486, where it is 2.01 and 0.79, so it has no Abbe number.", "Sunlight (AM1.5G) offers 10.3 mA/cm² above the band gap of 2.22 eV, of which a film 500 nm thick on a mirror, with no reflection at its front, absorbs 3.8 by direct transitions. With only the radiative loss of a perfect absorber with that gap, a film's efficiency would be 6.7%. That is as uncertain as the absorption near the edge.", "The shift exceeds the gap that it corrects, so the strength of the absorption near the edge is uncertain. Where that absorption is strong, the index is uncertain too, even at long wavelengths. In a magnet one shift for all transitions is crude, and those within an ion's own shell, which colour many such crystals, are missing. Local fields, which are strong in a molecule or a molecular ion, would lower the index most along its bonds, and can halve the birefringence.", "A weaker band lies below the main absorption, and the onset at 1 per μm may be either's.", "The remaining notes are on the crystal's structure and ground state.", "Without a U, the gap in r²SCAN of a compound with moments on an open d shell can be several times too narrow."]}, "run_times": {"this_property": ["HSE06 single point with band energies (26 atoms, 18 k-points, bands at 7 k-points, spin-polarised): 3.0 min on 16 vCPUs (AMD EPYC).", "r²SCAN single point with independent-particle optics, 2 runs (26 atoms, 112 k-points, spin-polarised): 1.9 min (1 k-point for the optics, 55 empty bands) and 29 min (105 empty bands) on 16 vCPUs (AMD EPYC).", "Together these used 9.0 vCPU-hours."]}}